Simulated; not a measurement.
{"step": "Ni(dmap)2* → Ni(dmap)* + dmap*", "covered_by": "I*, 6 in the cell, or 3.9 a nm²", "abbreviations": {"dmap": "1-dimethylamino-2-propoxide, C5H12NO"}, "face": "NiSi(111)", "about": "Part of a network of reactions for the thermal atomic layer deposition of NiSi on itself. The slab was cut from the crystal at rev-vdW-DF2's lattice (a = 5.156, b = 3.364, c = 5.600 Å), and is 8.2 Å thick, with its lowest 57% of atoms held and Ni and Si outermost. In rev-vdW-DF2 it had the lowest surface energy, by only 1 to 3%, of 39 endings of 9 low-index faces that aren't polar, each in its smallest cell, at chemical potentials midway between those of the film's equilibria with its two neighbouring solids. In rev-vdW-DF2's tests of this slab with Cl, CO and an adatom, a finer k-mesh than the energies' moved an energy of adsorption by up to 0.01 eV (0.8%), a wider cell (where the site was the same) by 0.009 eV (0.7%), and more held layers by 0.03 eV (2.3%), where the percentages are of those energies' mean size.", "method": "Plane-wave PAW DFT in our DFT code. rev-vdW-DF2 made the structures and vibrations, from starts that learned potentials proposed, and r²SCAN+rVV10, optB88-vdW and RPBE are single points on those structures. optB88-vdW is close kin to rev-vdW-DF2, so their agreement shows little. RPBE has no dispersion, so it binds large fragments too weakly, to the slab and to each other. A star marks what is adsorbed. Energies are electronic, with no zero-point energy unless they say so. PET-MAD ran with D3 dispersion. The slab is Ni56Si64, with its lowest 68 atoms held, in a cell of 1.54 nm² by 27.5 Å, with a dipole correction. Its k-mesh is 2×2 shifted for structures and 3×3 shifted for energies, which are extrapolated from a Gaussian smearing of 0.2 eV. Each energy had a search for lower electronic states. rev-vdW-DF2's also tested for a magnet, and the other methods have spin only where it found one. In a bond or a structure the slab's atoms are marked (s) and the layer's (l), and z is from the slab's highest atom under the layer alone. Atoms count as bonded within 1.22 times the sum of their covalent radii plus 0.1 Å, and hollows of different stacking aren't told apart. Wavenumbers are with the slab held still, so by the reduced mass the stretch of a bond to one of its atoms is too low, by up to about half where that atom is much the lighter. The layer is held still too, so the stretch of a heavy atom's bond to one of its light atoms can be several times too low. The layer's copies are spectators, and whatever the equation names is added to them. Every structure has that same count, which stay whole on the slab but are arranged anew, and its energy is taken against the layer alone, as its own search arranged it, which needn't be the lowest way. What is added can squeeze the spectators into the rest of a small cell, which can cost more than on a wide face at this coverage. Only a metal atom that is added, bare or in a complex, may bond to spectators, and not if one of its ligands is their like. Any other bond to one counts as another species, and so as another step. Whether such a layer would form, or last at a process's temperature, isn't tested here. Each reactant and product is at its lowest found, in a cell of its own with the whole layer. But Ni(dmap)2* was sought by landing the free molecule, so a lower form may lie behind a barrier. A path may pass through such a form, and the values still count from the given one.", "the_layer_alone_in_rev-vdW-DF2": {"copies_by_their_bonds": {"I to 1 Si": 4, "I to 1 Ni and 1 Si": 2}}, "search": "The learned potential PET-MAD began 32 scans, tried tops in 128 further arrangements of the spectators, and refined the lowest. A further search put DFT's top on the clean face among the spectators. Another search began from a low pose of Ni(dmap)2* that DFT had relaxed. DFT tried only the lowest few paths, and a lower one may exist. Moves between sites, of the spectators too, are taken to be faster than the step.", "known_errors": ["Against 15 barriers of small molecules on Ru, Rh, Ir and NiAl, derived from measurements (three are those of functionals that match molecular beams, one of them RPBE), the mean absolute error was 0.41 eV (46% of the mean size) in rev-vdW-DF2, 0.50 (55%) in r²SCAN+rVV10, 0.35 (39%) in optB88-vdW and 0.16 (18%) in RPBE. On average rev-vdW-DF2 put the 7 from the gas 0.56 eV (77%) too low, the 5 splittings on the surface 0.29 eV (31%) too low and the 3 recombinations 0.28 eV (22%) too high. In rev-vdW-DF2, 29 differences between them of over 0.2 eV (0.87 on average) were 58% off, and 86% had the right sign. So rev-vdW-DF2 missed our pass mark (0.2 eV and 25%, with differences under 50% off and 85% right in sign). RPBE met it. Trends between faces are barely tested. No measured case had a halogen, a precursor or a large ligand, or was on Mo or a silicide.", "In all 26 whole reactions that were checked against tabulated enthalpies (of metal halides, carbonyls and RuO₄), all four methods put the way from the gaseous precursor to the film too far uphill, by a mean 1.6 to 1.9 eV a molecule (47% to 57% of the mean size). Their spread doesn't show this error, and how it's shared among the steps is unknown.", "That check is of clean faces. Among spectators only two values were checked, water's binding among O on Ru and CO's barrier to burning among O on Rh (with 0.44 of a layer, against the measured 0.5), and the mean absolute error was 0.18 eV (20% of the mean size) in rev-vdW-DF2, 0.33 (37%) in r²SCAN+rVV10, 0.18 (21%) in optB88-vdW and 0.27 (30%) in RPBE. These are too few for a pass.", "A lower arrangement may exist. A fragment that is no step's reactant has seldom had such a start.", "Of 161 random states and tops on covered faces, a search twice as long from another seed found one lower by over 0.1 eV for 29 (18%), by 1.12 eV at most, and only a higher one for 25. It found one for 1 of the 2 that had none.", "In 14 random cases with no spin in the narrower cells, VASP's r²SCAN+rVV10 gave the saddles' heights over their two ends within 0.008 eV of this program's on average (1.0% of their mean size), and 0.04 eV at worst."], "outcome": "The top is a saddle that was converged on DFT's forces, with a negative curvature along its mode. DFT relaxations from its two sides gave the structures before and after it. Those could stop at 0.05 eV/Å, so either may be a shelf and no true minimum.", "top_above_the_reactants_eV": {"covered": {"rev-vdW-DF2": 0.44, "r²SCAN+rVV10": 0.57, "optB88-vdW": 0.39, "RPBE": 0.28, "range": "0.29 eV, 69% of their mean size (0.18 eV without RPBE)"}, "clean": {"rev-vdW-DF2": 0.27, "r²SCAN+rVV10": 0.39, "optB88-vdW": 0.23, "RPBE": 0.17}}, "top_above_the_free_molecule_eV": {"covered": {"rev-vdW-DF2": -3.43, "r²SCAN+rVV10": -3.59, "optB88-vdW": -3.71, "RPBE": -0.76, "range": "2.95 eV, 103% of their mean size (0.28 eV without RPBE)", "signs": "agree"}, "clean": {"rev-vdW-DF2": -4.44, "r²SCAN+rVV10": -4.68, "optB88-vdW": -4.63, "RPBE": -2.55}}, "rise_of_the_top_from_the_clean_face_eV": {"rev-vdW-DF2": 1.01, "r²SCAN+rVV10": 1.09, "optB88-vdW": 0.92, "RPBE": 1.79, "range": "0.87 eV, 72% of their mean size (0.17 eV without RPBE)", "signs": "agree"}, "rates": {"about": "By transition-state theory, at kT/h over the highest in free energy of the top and the two sides, with no tunnelling, diffusion or count of equivalent paths. Where two fragments meet, a constant is per site, and is to be multiplied by both coverages. The adsorbate's atoms vibrate harmonically on a rigid slab, with imaginary modes and those under 50 cm⁻¹ raised to that, which understates the entropy of what is loosely bound. They leave out the layer's own vibrations and the entropy of its arrangements. The products apart have no energy here, so no rise to them is counted.", "°C": [200, 300, 400], "forward": {"rev-vdW-DF2_zero_point_change_to_the_top_eV": -0.01, "rev-vdW-DF2_prefactor_over_the_top_at_300_°C_per_s": "6.5e+12", "log10_rate_constant_per_s": {"rev-vdW-DF2": [8.2, 9.0, 9.6], "r²SCAN+rVV10": [6.9, 7.9, 8.7], "optB88-vdW": [8.8, 9.5, 10.0], "RPBE": [10.0, 10.5, 10.9], "range": [3.1, 2.6, 2.2], "range_without_RPBE": [1.9, 1.6, 1.3]}}, "from_the_gas": {"about": "Of an ideal gas that is trapped at every collision, and then either leaves or takes this step, on 15 sites a nm². It assumes a free way to where the path begins, which may be a ready hole in the layer, so the real chance may be orders of magnitude lower.", "collisions_per_site_and_s_at_10_Pa": [5000.0, 4500.0, 4200.0], "log10_chance_per_collision_if_the_way_in_is_free": {"rev-vdW-DF2": [0.0, 0.0, 0.0], "r²SCAN+rVV10": [0.0, 0.0, 0.0], "optB88-vdW": [0.0, 0.0, 0.0], "RPBE": [0.0, 0.0, -0.2], "range": [0.0, 0.0, 0.2], "range_without_RPBE": [0.0, 0.0, 0.0]}}}, "in_rev-vdW-DF2": {"apart": {"Ni(dmap)2*": "Ni to 2 Ni and 3 Si; O to 1 Si (×2)"}, "along_the_path": {"before": {"eV_against_the_top_on_the_structures_mesh": -0.44, "parting_Ni1–O8_Å": 2.19, "bonded": "Ni to 2 Ni and 3 Si; O to 1 Si (×2)"}, "top": {"eV_against_the_top_on_the_structures_mesh": 0.0, "parting_Ni1–O8_Å": 2.88, "bonded": "Ni to 2 Si; O to 1 Si (×2)"}, "after": {"eV_against_the_top_on_the_structures_mesh": -0.75, "parting_Ni1–O8_Å": 4.11, "bonded": "Ni to 1 Ni and 3 Si; O to 1 Si (×2)"}}, "at_the_top": {"bonds_to_the_slab_Å": {"Ni1–Si(s)": [2.15, 2.19], "O8–Si(s)": [1.67], "O27–Si(s)": [1.66]}, "own_bonds_Å": {"C2–C6": 1.52, "C6–O8": 1.46, "C6–C9": 1.54, "C9–N12": 1.46, "N12–C13": 1.46, "N12–C17": 1.45, "C21–C25": 1.52, "C25–O27": 1.44, "C25–C28": 1.54, "Ni1–N31": 2.02, "C28–N31": 1.49, "N31–C32": 1.48, "N31–C36": 1.49}, "bader_charge_e": -1.7, "bader_charges_e": {"Ni1": -0.14, "C2": 0.02, "C6": 0.45, "O8": -1.34, "C9": 0.34, "N12": -0.95, "C13": 0.34, "C17": 0.34, "C21": 0.02, "C25": 0.48, "O27": -1.34, "C28": 0.29, "N31": -0.95, "C32": 0.29, "C36": 0.27}, "work_function_eV": {"the_layer_alone": 4.93, "with_it": 4.06}, "wavenumbers_cm-1": "82i 46 59 72 76 83 93 97 111 135 137 155 157 162 179 200 209 224 230 245 268 273 278 281 287 305 321 336 341 370 426 432 445 451 463 474 499 637 645 831 840 869 870 895 899 916 949 977 997 1013 1024 1027 1038 1076 1079 1087 1089 1101 1108 1141 1144 1166 1177 1218 1246 1255 1261 1296 1298 1315 1315 1344 1348 1359 1363 1387 1389 1408 1410 1416 1418 1420 1425 1429 1430 1431 1433 1438 1441 1443 1447 1454 1457 2763 2802 2816 2861 2874 2880 2889 2895 2933 2945 2966 2972 2981 2986 2992 2995 3010 3011 3015 3016 3020 3024 3052 3058", "to_the_nearest_spectators_Å": ["H11–I(l) 2.88", "H38–I(l) 2.95", "H22–I(l) 3.28"], "structure_Å": "Ni1 0.00 0.00 1.15; C2 3.69 1.71 2.91; H3 4.41 2.06 3.66; H4 3.82 2.32 2.00; H5 2.67 1.89 3.29; C6 3.87 0.23 2.60; H7 4.86 0.05 2.13; O8 2.83 -0.15 1.65; C9 3.75 -0.69 3.83; H10 3.16 -0.17 4.63; H11 3.17 -1.57 3.52; N12 5.02 -1.18 4.35; C13 4.79 -2.27 5.29; H14 4.24 -3.09 4.79; H15 4.20 -1.95 6.18; H16 5.75 -2.67 5.64; C17 5.83 -0.14 4.96; H18 5.32 0.35 5.83; H19 6.06 0.64 4.22; H20 6.78 -0.56 5.31; C21 -1.87 -3.65 3.65; H22 -1.66 -4.67 3.30; H23 -1.12 -3.38 4.41; H24 -2.87 -3.65 4.13; C25 -1.86 -2.68 2.49; H26 -0.90 -2.75 1.95; O27 -2.93 -3.06 1.59; C28 -2.08 -1.21 2.89; H29 -2.58 -1.15 3.88; H30 -2.76 -0.74 2.16; N31 -0.84 -0.38 2.94; C32 0.13 -0.94 3.90; H33 -0.33 -1.03 4.91; H34 0.48 -1.93 3.57; H35 1.00 -0.27 3.96; C36 -1.19 0.99 3.38; H37 -0.28 1.61 3.41; H38 -1.90 1.45 2.69; H39 -1.64 0.97 4.40; Si(s) 0.41 1.46 -0.43; Si(s) -0.25 -1.46 -0.41; Si(s) 3.06 -0.52 0.04; Si(s) -2.79 -3.53 0.01; I(l) 2.10 -3.74 1.95; I(l) -4.79 1.74 2.22; I(l) -3.91 -6.71 2.07"}}, "doubts": ["The barrier to getting through the layer from the gas has no estimate here, and may be what limits this step."], "notes_on_the_results": {"doubts": ["In rev-vdW-DF2 1 of 6 starts of Ni(dmap)2* on the clean face didn't stay as they were. The lowest of those became Ni(dmap)* + dmap*, 0.53 eV above the given state, which may be short-lived."]}, "run_times": ["a search for a fragment's layers with the learned potential PET-MAD (136 atoms): 3,030 s on 16 vCPUs (AMD EPYC).", "anneals by molecular dynamics, and relaxations with a learned potential, and not DFT (126 atoms): 107 s on one shared H100.", "relaxations with a learned potential, and not DFT (126 atoms): 1 s on one shared H100.", "rev-vdW-DF2 relaxation of a slab in our DFT code, 4 runs (126 atoms): 106 to 313 s each on 16 vCPUs (AMD EPYC, Intel Xeon).", "rev-vdW-DF2 single point on a slab in our DFT code, with a search for lower electronic states, 4 runs (126 to 165 atoms): 160 to 1,598 s each on 16 vCPUs (AMD EPYC, Intel Xeon).", "a search for a fragment's poses with the learned potential PET-MAD (159 atoms): 4,550 s on 16 vCPUs (Intel Xeon).", "a search for a step's saddles with the learned potential PET-MAD, 4 runs (159 to 165 atoms): 1,621 to 4,925 s each on 16 vCPUs (AMD EPYC, Intel Xeon).", "a search for a fragment's poses among spectators with the learned potential PET-MAD (165 atoms): 2,304 s on 16 vCPUs (Intel Xeon).", "rev-vdW-DF2 search for a saddle and its ends in our DFT code, with the learned potential PET-MAD choosing the steps, 4 runs (165 atoms): 528 to 2,446 s each on 16 vCPUs (AMD EPYC, Intel Xeon).", "r²SCAN+rVV10 single point on a slab in our DFT code, with a search for lower electronic states, 2 runs (126 to 165 atoms): 406 to 626 s each on 16 vCPUs (AMD EPYC, Intel Xeon).", "optB88-vdW single point on a slab in our DFT code, with a search for lower electronic states, 2 runs (126 to 165 atoms): 107 to 154 s each on 16 vCPUs (AMD EPYC).", "RPBE single point on a slab in our DFT code, with a search for lower electronic states, 2 runs (126 to 165 atoms): 102 to 179 s each on 16 vCPUs (Intel Xeon).", "rev-vdW-DF2 force constants of an adsorbate by finite differences in our DFT code, 7 runs (165 atoms): 993 to 4,198 s each on 16 vCPUs (AMD EPYC, Intel Xeon)."]}